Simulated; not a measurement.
{"formula": "BaGdCuTeSe2", "space_group": "Cmcm", "property": "relaxed structure and formation energy", "method": {"name": "r²SCAN+rVV10", "program": "dft"}, "notes": ["A learned potential took the relaxation's first steps, and DFT finished it. No distortion of lower symmetry was looked for, except any that an order of spins or orbitals brings, so the crystal may be unstable against one.", "The values with spin–orbit coupling rest on a further run, with no atom moved and the spins started along c. All the others leave it out.", "The hull is built from a list of measured and predicted phases of these elements, in the same method. Most of those were relaxed by a learned potential and then loosely by DFT, which in a few left the potential's cell as it was.", "In our tests the cohesive energies of 22 transition metals missed by 0.4 eV per atom on average, and a compound carries its elements' errors in proportion.", "Our list of phases has no other structure of this formula, so none was compared.", "Its gap is called direct or indirect in the zone of the magnetic cell, which is twice as large as the crystal's primitive cell and folds its bands.", "Without spin–orbit coupling, a narrow gap in r²SCAN+rVV10 of a compound of Sb, Te, Hg or Tl can be too wide as well as too narrow.", "r²SCAN+rVV10 can choose the wrong magnetic order, or give one to a crystal that really has none."], "values": {"formation_energy_eV_per_atom": -1.683, "energy_above_hull_meV_per_atom": 31, "cohesive_energy_eV_per_atom": 4.78, "band_gap_eV": 1.05, "gap_is_direct": false, "least_direct_gap_eV": 1.19, "density_g_per_cm3": 6.27, "volume_Å3_per_atom": 28.42, "magnetic_order": "antiferromagnetic", "kind_of_order_is_decided_in_this_method": true, "net_moment_μB_per_formula_unit": 0.0, "formation_energy_with_spin_orbit_eV_per_atom": -1.679, "band_gap_with_spin_orbit_eV": 0.96, "dimensions_of_bonding": 3, "is_polar": false, "nearest_neighbours_Å": {"Cu–Se": 2.47, "Cu–Te": 2.64, "Gd–Se": 2.91, "Ba–Se": 3.29}, "neighbours": {"Ba": "6 Se (4 at 3.29 and 2 at 4.12 Å), 2 Te at 3.42 Å and 2 Cu at 3.60 Å", "Gd": "4 Se at 2.91 Å and 2 Te at 3.03 Å [GdSe₄Te₂ octahedron, angles 87 to 93°]", "Cu": "2 Se at 2.47 Å and 2 Te at 2.64 Å [CuSe₂Te₂ tetrahedron]", "Te": "2 Cu at 2.64 Å (107° apart), 2 Gd at 3.03 Å and 2 Ba at 3.42 Å", "Se": "1 Cu at 2.47 Å, 2 Gd at 2.91 Å and 3 Ba (2 at 3.29 and 1 at 4.12 Å)"}, "shortest_distances_of_other_pairs_Å": {"Gd–Cu": 3.54}, "lowest_mixture_of_other_formulas": [{"formula": "BaGdCuSe3", "space_group": "Cmcm", "share_of_atoms": 0.667, "formation_energy_eV_per_atom": -1.838, "structure_is_from": "the Materials Project"}, {"formula": "BaGdCuTe3", "space_group": "Cmcm", "share_of_atoms": 0.333, "formation_energy_eV_per_atom": -1.468, "structure_is_from": "the Materials Project"}], "energy_above_that_mixture_meV_per_atom": 31}, "structure": {"cell": {"a": 4.234, "b": 14.369, "c": 11.212}, "sites": [["Ba", "4c", 0, 0.2319, 0.25], ["Gd", "4a", 0, 0, 0], ["Cu", "4c", 0, 0.5288, 0.25], ["Te", "4c", 0, 0.9192, 0.25], ["Se", "8f", 0, 0.3725, 0.5701]], "relaxed_in": "r²SCAN+rVV10", "before_relaxation": {"source": "a calculated one from the Open Quantum Materials Database", "space_group": "Cmcm", "cell": {"a": 4.22, "b": 14.754, "c": 11.157}, "sites": [["Ba", "4c", 0, 0.2313, 0.25], ["Gd", "4a", 0, 0, 0], ["Cu", "4c", 0, 0.5281, 0.25], ["Te", "4c", 0, 0.9174, 0.25], ["Se", "8f", 0, 0.3735, 0.569]]}}, "notes_on_the_results": {"notes": ["The lowest orders that were compared lie within 1 meV per magnetic atom of each other, so in this method the crystal would order only below about 10 K, if at all, unless other pairs of spins couple more strongly.", "Through its 2 Te and 6 Se, Ba shares faces with 2 Ba, edges with 4 Ba, 6 Gd and 3 Cu, and corners with 4 Gd and 4 Cu. Through its 2 Te and 4 Se, Gd shares edges with 6 Ba, 2 Gd and 4 Cu, and corners with 4 Ba and 2 Gd (Gd–Te–Gd 135°). Through its 2 Te and 2 Se, Cu shares edges with 3 Ba and 4 Gd, and corners with 4 Ba and 2 Cu (Cu–Te–Cu 107°).", "The formation energy is relative to bcc Ba, ferromagnetic hcp Gd, fcc Cu, trigonal Te and trigonal Se."], "on_the_method": {"known_error": "On compounds with a large volume per atom in our tests, it missed measured formation enthalpies by 0.06 eV per atom and volumes by 1.7% on average. Its competing phases and elements may have used any of our builds. Put on one zero, their energies agreed within 0.13 meV per atom in nine of ten, but about one magnetic run in fifty ended in another state."}}, "run_times": {"relaxation_and_ground_state": ["The learned potential PET-OMat, first guess at the structure, which DFT may not use (12 atoms): 7 s on 4 vCPUs (AMD EPYC).", "r²SCAN+rVV10 single point (12 atoms, 24 k-points, spin-polarised): 37 s on 4 vCPUs (Intel Xeon).", "r²SCAN+rVV10 single point, 15 runs (spin-polarised): from 8 s (12 atoms, 81 k-points, light settings) to 1.9 min (24 atoms, 72 k-points) on 16 vCPUs (Intel Xeon), summing to 8.1 min.", "r²SCAN+rVV10 relaxation (12 atoms, 81 k-points, spin-polarised, 6 steps): 40 s on 16 vCPUs (Intel Xeon).", "r²SCAN+rVV10 single point with band energies, 4 runs (24 atoms, spin-polarised): from 50 s (12 k-points, bands at 14 k-points) to 2.3 min (72 k-points, bands at 68 k-points) on 16 vCPUs (Intel Xeon), summing to 6.5 min.", "r²SCAN+rVV10+SOC single point with band energies (24 atoms, 12 k-points, bands at 14 k-points): 1.9 min on 16 vCPUs (Intel Xeon).", "Together these used 4.6 vCPU-hours."]}}